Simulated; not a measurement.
{"formula": "NiCoTeO6", "space_group": "P4_2nm", "property": "piezoelectric response", "method": {"name": "PBEsol+U (U = 3.32 eV on Co and 6.2 eV on Ni), from the Berry phases and stresses of strained cells, the Born charges and the vibrations at Γ, at 0 K, in its magnetic order", "program": "dft", "known_error": "In our tests of r²SCAN on three crystals like wurtzite, d₃₃ was 2 to 20% from the measured one, and a soft crystal's coefficients, or those whose electrons' and atoms' parts largely cancel, can be much further off; none of those tests was on a magnet or was in PBEsol+U."}, "notes": ["The coefficients are the independent ones of one domain, in Voigt's notation, with x along a and y in the plane of a and b. e is for a held strain, and d for a free crystal. Both change sign in the inverted crystal.", "The values leave out spin–orbit coupling.", "The remaining notes are on the crystal's structure and ground state.", "In our tests on oxides, the gap in r²SCAN with a U missed measured ones by 0.5 eV on average, and was about as often too wide as too narrow.", "r²SCAN+U can choose the wrong magnetic order, or give one to a crystal that really has none."], "caution": "Some of these results are doubtful; see the notes after them.", "values": {"largest_longitudinal_e_C_per_m2": 0.09, "largest_longitudinal_d_pC_per_N": 0.5, "largest_shear_d_pC_per_N": 1.4, "size_of_hydrostatic_d_pC_per_N": 0.2, "largest_longitudinal_g_mV_m_per_N": 2.6, "largest_thickness_coupling_k2_percent": 0.0, "largest_shear_thickness_coupling_k2_percent": 0.1, "largest_clamped_film_e31f_C_per_m2": 0.17, "largest_harvesting_figure_GPa": 0.16, "e_C_per_m2": {"e15": 0.14, "e31": -0.04, "e33": -0.04}, "d_pC_per_N": {"d15": 1.4, "d31": -0.1, "d33": 0.0}, "elastic_constants_GPa": {"C11": 254, "C12": 181, "C13": 139, "C33": 417, "C44": 103, "C66": 188}}, "structure": {"cell": {"a": 4.483, "c": 8.998}, "sites": [["Ni", "2a", 0, 0, 0], ["Co", "2a", 0, 0, 0.3334], ["Te", "2a", 0, 0, 0.6674], ["O", "4c", 0.189, 0.189, 0.4979], ["O", "4c", 0.1956, 0.1956, 0.1712], ["O", "4c", 0.202, 0.202, 0.8305]], "relaxed_in": "r²SCAN+U (U = 2.4 eV on Ni and 2.3 eV on Co)", "starting_structure": "a calculated one from the Alexandria database"}, "ground_state": {"method": "r²SCAN+U", "program": "dft", "energy_above_hull_meV_per_atom": 48, "magnetic_order": "ferromagnetic"}, "notes_on_the_results": {"notes": ["Those differ slightly, which adds to the error of any difference between the runs, and can by itself fail a check.", "In r²SCAN+U the gap is under 0.3 eV, so the crystal was relaxed again in PBEsol+U, with a U of 3.32 eV on Co and 6.2 eV on Ni. These results are for that crystal, and the structure that is given is the one from which it began. The new cell is the same size, and its gap on the k-mesh is 0.21 eV. Part of any difference from a crystal whose values are in another functional is then the functional's.", "The longitudinal e is largest in size along any direction 57° from c, at +0.09 C/m². Of that, −0.18 comes from the electrons with the atoms held, and +0.27 from the atoms' shifts, to which the vibration at 509 cm⁻¹ (93% O, by kinetic energy) gives +0.18.", "A plate's most nearly longitudinal thickness vibration has a coupling k² of under 0.1%, however the plate is cut. A shear thickness vibration's k² is up to 0.1%, with the normal along any direction normal to c. Its motion is along (x, y, z) = (0.00, 0.00, 1.00) if the normal lies along x, with an e of 0.14 C/m² in size and a stiffness at zero field of 103 GPa. The static permittivity along that normal is 23.0.", "In a film that its substrate holds in the plane, the transverse coefficient e₃₁,f, which is the charge on its faces for a stretch in the plane, is up to 0.17 C/m² in size, with the film's normal along any direction 57° from c. With that normal, e₃₁,f is −0.17 C/m² for a stretch along (x, y, z) = (−0.55, 0.00, 0.84) if the normal lies between x and z, against −0.05 for one across that. Of the −0.17, +0.25 comes from the electrons with the atoms held, and −0.42 from the atoms' shifts, to which the vibration at 509 cm⁻¹ (93% O, by kinetic energy) gives −0.27. The harvesting figure e₃₁,f²/ε is up to 0.16 GPa, with the normal along (x, y, z) = (0.83, 0.00, 0.56), where the film's relative permittivity is 21.0.", "In size, the largest longitudinal d is 0.5 pC/N, along any direction 55° from c. The largest voltage coefficient g of a plate with electrodes on its faces, which is d over the free crystal's permittivity, both along its normal, is 2.6 mV m/N, along any direction 52° from c. The largest shear coefficient of any cut is 1.4 pC/N in size, with the field along any direction normal to c, and the shear in a plane that contains the field. The hydrostatic coefficient, which is the polarisation that an equal pressure on all sides gives, is 0.2 pC/N in size. For a field along the polar axis, in whichever sense gives the larger result, the least of the three principal strain coefficients is 0.0 pC/N. That is no further from zero than its error of 0.8 pC/N, so its sign isn't settled."]}, "run_times": {"this_property": ["PBEsol+U single point, 12 runs (18 atoms, spin-polarised): from 14 s (36 k-points, light settings) to 65 s (288 k-points) on 4 vCPUs (Intel Xeon), summing to 6.5 min.", "PBEsol+U search for the lowest filling of the orbitals, 2 runs (18 atoms, 16 k-points, spin-polarised, light settings): 17 to 89 s each on 4 vCPUs (Intel Xeon).", "PBEsol+U relaxation (18 atoms, 100 k-points, spin-polarised, 7 steps): 19 s on 16 vCPUs (Intel Xeon).", "PBEsol+U single point with band energies (18 atoms, 216 k-points, bands at 73 k-points, spin-polarised): 35 s on 16 vCPUs (Intel Xeon).", "PBEsol+U single point with band energies (18 atoms, 216 k-points, bands at 6 k-points, spin-polarised): 45 s on 4 vCPUs (Intel Xeon).", "PBEsol+U DFPT Γ-point phonons, permittivity and Born charges with their ground state (18 atoms, 216 k-points, 288-point k-mesh for the field's response in a reduced basis, spin-polarised): 27 min on 16 vCPUs (AMD EPYC).", "PBEsol+U DFPT permittivity and Born charges with their ground state (18 atoms, 968 k-points, further k-points of its own for the field's response, spin-polarised): 4.7 min on 16 vCPUs (Intel Xeon).", "PBEsol+U single point with Berry-phase polarisation, 4 runs (18 atoms, 500 k-points, spin-polarised): 43 to 61 s each on 16 vCPUs (Intel Xeon), summing to 3.5 min.", "PBEsol+U single point with Berry-phase polarisation (18 atoms, 500 k-points, spin-polarised): 3.6 min on 16 vCPUs (Intel Xeon).", "Together these used 11 vCPU-hours."]}}